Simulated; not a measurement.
{"formula": "GeAs2O4", "space_group": "P2_1/c", "property": "point defect", "of": {"defect": "O vacancy", "site": ["O", "4e", 0.4613, 0.1056, 0.7471]}, "method": {"name": "DD-RSH-CAM supercell at one k-point, with the atoms held where r²SCAN left them after a search in PBEsol, and corrected for its size", "program": "VASP 6.6.1, with our DFT code for the band gap and the permittivities, and pydefect 0.10.1 for the correction", "known_error": "Seven anion vacancies' levels were 0.2 eV from measured ones on average."}, "notes": ["In our tests on nine oxides of Zn, Cd or main-group metals, DD-RSH-CAM's gap was always wider than the measured one, by 0.7 eV on average. So this gap may be too wide, and levels may lie nearer one edge or both than is given.", "The remaining notes are on the crystal's structure and ground state.", "The gap in r²SCAN is typically 20 to 30% too narrow, by our tests."], "caution": "Some of these results are doubtful; see the notes after them.", "values": {"host_band_gap_eV": 5.0, "stable_charges": [2, 0], "further_charges_may_be_stable": true, "transition_levels": [{"charges": "+2/0", "above_valence_band_eV": 1.6, "below_conduction_band_eV": 3.4}]}, "structure": {"cell": {"a": 6.948, "b": 11.802, "c": 5.835, "beta": 110.27}, "sites": [["Ge", "4e", 0.0034, 0.1766, 0.4376], ["As", "4e", 0.2713, 0.5867, 0.7144], ["As", "4e", 0.3775, 0.1403, -0.0005], ["O", "4e", 0.1661, 0.703, 0.5212], ["O", "4e", 0.1737, 0.2269, 0.8097], ["O", "4e", 0.2173, 0.0172, 0.972], ["O", "4e", 0.4613, 0.1056, 0.7471]], "relaxed_in": "r²SCAN", "starting_structure": "a guess, made by putting other elements into another crystal's structure, and relaxing or resizing it with learned potentials"}, "ground_state": {"method": "r²SCAN", "program": "our DFT code", "energy_above_hull_meV_per_atom": 147, "magnetic_order": "none"}, "notes_on_the_results": {"notes": ["Charges from +2 to −4 were calculated, in a supercell of 84 atoms whose images lie 10.5 Å apart. There, at one mean-value k-point, away from Γ, VASP relaxed 22 defect structures with PBEsol, and then, with r²SCAN, the best at each charge that the defect held. A relaxation stops, often at its first step in the second functional, once it is predicted to gain under 4 meV more in the first or 8 meV in the second, and that gain is counted. One that runs out of steps may have up to 50 meV left. The size correction (after Kumagai and Oba) uses a static permittivity of 7.8 to 16.6 by axis. Of three sites it is on the one that is lowest at a charge of +2, by 0.84 and 1.14 eV in PBEsol. Its other charges were started only there, and on another site its levels may differ. Of the four sites that O has, only three were calculated.", "VASP then ran DD-RSH-CAM on seven of the defect's structures and on the perfect cell, with the atoms held. Those are the states that were stable in r²SCAN or might become so, and the hybrid hasn't tested any other charge. The valence-band top is the perfect cell's highest level, moved by r²SCAN's step from its k-point to the true top, and the gap of 5.0 eV is DD-RSH-CAM's by our DFT code. DD-RSH-CAM's share of exact exchange falls from 100% at short range to 25% at long range, which is the inverse of the crystal's electronic permittivity, and is half way between at 0.4 Å.", "The study in r²SCAN has these doubts. A charge more negative than −2 would be unusual for this defect, and isn't counted. Whether a charge more negative than 0 is stable isn't known, since that turns on an energy that this method can't give. The hybrid ran only on its structures, so a level beside a charge of −4 isn't settled here either.", "As the Fermi level rises through the gap, the defect's charge seems to go from +2 to 0, then −4. (+2/0) lies 1.60 eV above the valence-band top and 3.40 eV below the conduction-band bottom. It takes more than one electron at once (negative U), and there the charge +1 lies 0.39 eV higher. (0/−4) isn't settled, and came out 3.36 eV above the valence-band top and 1.64 eV below the conduction-band bottom. It takes more than one electron at once (negative U), and there the charge −1 lies 0.66 eV higher, −2 lies 0.25 eV higher and −3 lies 0.18 eV higher.", "Counting from the valence-band top, the study from r²SCAN's energies, in HSE06's gap of 4.0 eV, has (+2/0) at 0.95 eV; (0/−4) at 2.59 eV. That puts (+2/0) 3.03 eV and (0/−4) 1.39 eV below HSE06's conduction-band bottom. Not all of that study's levels are settled.", "At a charge of +2, one As atom nearby moves 1.0 Å away from the site, and then has 3 O at 1.74 to 2.01 Å, while one other As atom moves 0.7 Å away from the site. At a charge of 0, its 2 nearest As (at first 1.81 Å away) move by up to 0.2 Å outwards and 0.6 Å inwards. At a charge of −4, one As atom nearby moves 1.5 Å, into the empty site, and then has 2 As at 2.40 to 2.56 Å and 1 Ge at 2.60 Å.", "At a charge of −3, DD-RSH-CAM leaves a force of 1.6 eV/Å, net of any in the perfect cell, on an atom of a localised state that misses being stable by 0.18 eV, so that state might gain up to some tenths of an eV by relaxing.", "At a charge of −4 the defect has more electrons than its kind usually holds. The extra electrons may be trapped on the host's atoms beside it, and no run shows whether they would be lower if trapped far away.", "At a charge of −4 it has in effect become As on O's site beside a vacancy of As. No barrier to that change was calculated, so a plain vacancy may persist, with other levels. Only the nearest neighbours are listed, so longer bonds may be left out."]}, "run_times": {"this_property": ["Our DFT code, r²SCAN DFPT permittivity and Born charges with their ground state (28 atoms, 24 k-points, further k-points of its own for the field's response): 34 s on 16 vCPUs (Intel Xeon).", "Our DFT code, RPA@r²SCAN dielectric matrix at one q-point with its ground state (28 atoms, 3 k-points, 1,872 empty bands, 150 eV screening cutoff): 2.1 min on 16 vCPUs (Intel Xeon).", "Our DFT code, DD-RSH-CAM single point (28 atoms, 12 k-points): 2.3 min on 16 vCPUs (Intel Xeon).", "Our DFT code, DD-RSH-CAM's screened stand-in single point with band energies (28 atoms, 12 k-points, bands at 4 k-points): 3.7 min on 16 vCPUs (Intel Xeon).", "Our DFT code, r²SCAN single point (28 atoms, 24 k-points): 35 s on 4 vCPUs (Intel Xeon).", "Our DFT code, HSE06 single point with band energies (28 atoms, 12 k-points, bands at 4 k-points): 1.8 min on 16 vCPUs (AMD EPYC).", "Our DFT code, r²SCAN single point with band energies (28 atoms, 48 k-points, bands at 4 k-points): 14 s on 16 vCPUs (Intel Xeon).", "Our DFT code, r²SCAN DFPT Γ-point phonons, permittivity and Born charges with their ground state (28 atoms, 24 k-points, further k-points of its own for the field's response): 50 s on 16 vCPUs (AMD EPYC).", "pydefect, finite-size charge corrections, 31 runs: 2 to 4 s each on 4 vCPUs, summing to 75 s.", "Its runs, timed or not, include those on the perfect crystal, and the semilocal search for the defect's structures."]}}